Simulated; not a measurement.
{"formula": "TaNbSe", "space_group": "P4/nmm", "property": "relaxed structure and formation energy", "method": {"name": "r²SCAN+rVV10", "program": "dft", "known_error": "On layered crystals in our tests, it missed measured formation enthalpies by 0.08 eV per atom and volumes by 1.9% on average. Its competing phases and elements may have used one too. Put on one zero, their energies agreed within 0.13 meV per atom in nine of ten, but about one magnetic run in fifty ended in another state."}, "notes": ["A learned potential took the relaxation's first steps, and DFT finished it. No distortion of lower symmetry was looked for, except any that an order of spins or orbitals brings, so the crystal may be unstable against one.", "The values with spin–orbit coupling rest on a further run, with no atom moved. All the others leave it out.", "The hull is built from a list of measured and predicted phases of these elements, in the same method. Most of those were relaxed by a learned potential and then loosely by DFT, which in a few left the potential's cell as it was.", "In our tests the cohesive energies of 22 transition metals missed by 0.4 eV per atom on average, and a compound carries its elements' errors in proportion.", "The states at the Fermi level are averaged over about 0.1 eV.", "The formation energy is relative to bcc Ta, bcc Nb and trigonal Se.", "Our list of phases has no other structure of this formula, so none was compared."], "values": {"formation_energy_eV_per_atom": -0.621, "energy_above_hull_meV_per_atom": 0, "cohesive_energy_eV_per_atom": 6.56, "band_gap_eV": 0.0, "states_at_fermi_level_per_eV_per_atom": 0.57, "unenhanced_sommerfeld_coefficient_mJ_per_K2_per_mol_of_atoms": 1.34, "density_g_per_cm3": 10.38, "volume_Å3_per_atom": 18.82, "magnetic_order": "none", "formation_energy_with_spin_orbit_eV_per_atom": -0.623, "band_gap_with_spin_orbit_eV": 0.0, "states_at_fermi_level_with_spin_orbit_per_eV_per_atom": 0.57, "dimensions_of_bonding": 2, "is_polar": false, "nearest_neighbours_Å": {"Nb–Se": 2.66, "Ta–Se": 2.82}, "neighbours": {"Ta": "1 Se at 2.82 Å, 8 Ta (4 at 2.84 and 4 at 3.38 Å) and 5 Nb (4 at 2.91 and 1 at 3.19 Å)", "Nb": "4 Se at 2.66 Å, 5 Ta (4 at 2.91 and 1 at 3.19 Å) and 4 Nb at 3.38 Å", "Se": "4 Nb at 2.66 Å and 1 Ta at 2.82 Å"}, "lowest_mixture_of_other_formulas": [{"formula": "Nb3Se4", "space_group": "P6_3/m", "share_of_atoms": 0.467, "formation_energy_eV_per_atom": -1.03, "structure_is_from": "the Materials Project"}, {"formula": "Ta", "space_group": "P-42_1m", "share_of_atoms": 0.333, "formation_energy_eV_per_atom": -0.005, "lies_below_the_elements_reference": true, "structure_is_from": "the Materials Project"}, {"formula": "Nb2Se", "space_group": "C2/m", "share_of_atoms": 0.2, "formation_energy_eV_per_atom": -0.636, "structure_is_from": "the Materials Project"}], "energy_above_that_mixture_meV_per_atom": -11}, "structure": {"origin_choice": 2, "cell": {"a": 3.377, "c": 9.897}, "sites": [["Ta", "2c", 0.25, 0.25, 0.0775], ["Nb", "2c", 0.25, 0.25, 0.7547], ["Se", "2c", 0.25, 0.25, 0.3629]], "relaxed_in": "r²SCAN+rVV10", "before_relaxation": {"source": "a calculated one from the Open Quantum Materials Database", "space_group": "P4/nmm", "origin_choice": 2, "cell": {"a": 3.395, "c": 10.198}, "sites": [["Ta", "2c", 0.25, 0.25, 0.0753], ["Nb", "2c", 0.25, 0.25, 0.7618], ["Se", "2c", 0.25, 0.25, 0.356]]}}, "notes_on_the_results": {"notes": ["Through its 4 Se, Nb shares edges with 4 Nb, and corners with 4 Nb (Nb–Se–Nb 128°). That count leaves out Ta.", "The strongest bonds, judged by their lengths, form layers, and the shortest contact between those is Se–Se at 3.61 Å.", "No lower state came from starting with parallel or opposed spins. The first, coarse run had moments, which died in the relaxation."]}, "run_times": {"relaxation_and_ground_state": ["The learned potential PET-MAD, first guess at the structure, which DFT may not use (6 atoms): 16 s on 4 vCPUs (AMD EPYC).", "r²SCAN+rVV10 single point, 9 runs: from 5 s (6 atoms, 100 k-points, spin-polarised) to 33 s (12 atoms, 144 k-points, spin-polarised, light settings) on 4 vCPUs, summing to 2.0 min.", "r²SCAN+rVV10 single point (12 atoms, 144 k-points, spin-polarised, light settings): 8 s on 16 vCPUs (AMD EPYC).", "r²SCAN+rVV10 relaxation, 2 runs (6 atoms): 30 s (768 k-points, 7 steps) and 45 s (324 k-points, spin-polarised, 8 steps) on 4 vCPUs (AMD EPYC).", "r²SCAN+rVV10 relaxation (6 atoms, 324 k-points, spin-polarised, 8 steps): 16 s on 16 vCPUs (AMD EPYC).", "r²SCAN+rVV10 single point with band energies (6 atoms, 384 k-points, bands at 196 k-points): 7 s on 4 vCPUs (AMD EPYC 9R45).", "r²SCAN+rVV10 single point with density of states (6 atoms, 144 k-points, 1,152-point k-mesh for the density of states): 6 s on 4 vCPUs (Intel Xeon 6975P-C).", "r²SCAN+rVV10+SOC single point with density of states (6 atoms, 144 k-points, 1,152-point k-mesh for the density of states): 23 s on 4 vCPUs (Intel Xeon 6975P-C).", "Together these used 23 vCPU-minutes."]}}